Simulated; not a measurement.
{"stack_from_the_bottom_up": "MoSi2(110) | 4 atomic planes of W(110) | MoSi2(110)", "subject": "The electrical resistance and the adhesion of a thin crystalline layer between two conductors, as at the floor of a via in a chip's wiring.", "series": ["Conductors on both sides of 4 atomic planes of W(110) (what changes is the conductor, and with it the match of the lattices)", "Liners between two crystals of MoSi2(110) (what changes is the liner, which is one sheet, a film of about 1 nm, or a few such films)"], "method": {"structure": "Plane-wave PAW r²SCAN in our DFT code, at 0 K, with a smooth cutoff centred on 450 eV and no spin–orbit coupling. The slab has 160 atoms and 71 Å², with vacuum beyond it and a dipole correction. Its crystals share one plane lattice, at which each bulk was relaxed along the normal. Each lead's outer planes keep that bulk's spacing, and the upper ones move as one block. The rest was relaxed with 12 k-points in the plane and 0.2 eV of Gaussian smearing, without spin.", "search": "The learned potentials PET-MAD-XS and PET-MAD proposed forms, in 360 relaxations and short anneals. Those varied each crystal's translation and twin, and the number of each lead's atoms at its face (by whole formula units), which come from or go to its bulk. 2 of 2 independent searches ended within 0.01 J/m² of PET-MAD's lowest. r²SCAN relaxed 3 forms, and the lowest that kept both leads' crystals whole is given. The faces, their terminations and orientation, and the repeat were chosen, and not searched. The interfaces were kept sharp, so mixing and reaction weren't tried.", "resistance": "Landauer transmission at zero bias between two semi-infinite perfect crystals, from plane-wave PAW DFT in our DFT code, in r²SCAN, PBEsol and LAK (the meta-GGA of Lebeda, Aschebrock and Kümmel), all on one structure. The junction's potential comes from a slab of 280 atoms, with about 15 Å or more of each crystal, k-points that span 38 Å or more, a Gaussian smearing of 0.1 eV and no search for lower electronic states. Each crystal's potential comes from a bulk run of its own. The plane waves fade out smoothly around 450 eV in r²SCAN, 330 eV in PBEsol and 570 eV in LAK. The conductance per area, G, is averaged over the electrons' energies at 300 K, with the atoms at rest, and is summed over 1,445 inequivalent k-points in r²SCAN, which the program refined. With G₁ and G₂ the perfect crystals' ballistic conductances, the specific resistance is 1/G − (1/G₁ + 1/G₂)/2, a formula that takes the arriving electrons' directions to be randomised. 1 fΩ m² is 10⁻¹⁵ Ω m².", "adhesion": "The work of adhesion parts two materials. A bare lead is left with a perfect, pure face, for which any atoms come from or go to its bulk, and a film stays on its other side. The stack has the same layers from both ends, so only its upper side was parted. Each half keeps the stack's plane lattice, and was shaken and relaxed by r²SCAN, with no search for reconstructions. The energies are single points with 26 k-points and 0.15 eV of smearing, extrapolated to none, each with a search for lower electronic states, which tries other magnetic orders in r²SCAN only. PBEsol and RPBE use r²SCAN's structures, scaled evenly to their own mean volume of the two leads."}, "checks_and_errors": {"resistance": "This method missed its lab check. On sharp joins of 27 pairs of elemental metals, the main method differed from the resistances measured in cold, mostly sputtered multilayers by a factor of 1.8 on average, with 16 too high, and several off by over threefold. A magnet counted by a quarter of the sum of its two spins' resistances. Without the 4 pairs that mix most in those samples the mean factor was 1.6. Where two pairs' measurements differ by over 75%, it ordered them rightly 83% of the time. Through a layer of h-BN it was many orders of magnitude under the one measurement, whose transferred sheet may not have been in clean contact. We found no usable measurement for a conducting liner, a residue or a compound's join. As a second code, SIESTA with TBtrans repeated 88 of our smaller junctions in PBEsol, on the same structures and by the same formula. Of those, 53 had a liner or residue, and 81 were drawn at random. It gave no result on 2 more. It hadn't finished 2 more. Our DFT code's whole resistance differed from SIESTA's by a median 1.9%, and by at most 17%.", "adhesion": "Works of adhesion missed our lab check, on 12 similar pairs, nearly all with Cu. Clean cells at 0 K differed from the measurements, most of which were made hot, by 99% of their size on average (10 too high).", "our_tests_of_these_stacks": "In 12 stacks, longer leads with refined k-points moved the resistance by under 4%, but by 9% through graphene. In eight, denser k-points moved the work by under 1%. Relaxing 4 Å more of each lead moved the work by up to 3%, and the resistance by up to 4% in six joins and by 5, 9 and 21% through three crystalline films. In 11 such stacks drawn at random, a search of twice the effort from another seed found a form over 0.01 J/m² lower once, by 0.08 J/m². The match matters more: Mo(001) | TiN(001) | Mo(001) had about three times the resistance and twice the adhesion with Mo[100] along TiN[110], atom for atom, as with their cube axes aligned, at 8:9 cells. ", "limits": "The film has no vacancies or grain boundaries, and its atoms are at rest, so it lacks a real film's own resistivity, and its resistance needn't rise with its thickness. A real liner is often amorphous, off its formula or oxidised. A small repeat has no widely spaced misfit dislocations, and fixes the crystals' orientation and strain."}, "layers_in_r²SCAN": {"lower MoSi2": {"crystal": "C11b", "surface_cells": 4, "principal_strains_in_the_plane_percent": [0.4, -0.3], "strain_along_the_normal_percent": 0.0}, "W": {"crystal": "bcc", "surface_cells": 10, "principal_strains_in_the_plane_percent": [0.5, -0.7], "height_from_its_lowest_atom_to_its_highest_A": 6.93, "mean_and_largest_distance_of_an_atom_from_its_crystal's_site_A": [0.06, 0.12], "least_angle_between_its_closest_rows_and_those_of_the_crystal_below_deg": 4}, "upper MoSi2": {"crystal": "C11b", "surface_cells": 4, "principal_strains_in_the_plane_percent": [0.4, -0.3], "strain_along_the_normal_percent": 0.0, "least_angle_between_its_closest_rows_and_those_of_the_crystal_below_deg": 4}, "atoms_added_to_the_lower_and_the_upper_lead's_perfect_face": [0, 0]}, "resistance": {"by_method": {"r²SCAN": {"specific_resistance_fOhm_m2": 18.1, "conductance_per_fOhm_m2": 0.03717, "perfect_crystal's_ballistic_conductance_per_fOhm_m2": 0.113, "percent_of_channels_reflected": 67.1, "program's_estimate_of_the_k_sum's_error_in_the_conductance_percent": 0.9}, "PBEsol": {"specific_resistance_fOhm_m2": 15.7, "conductance_per_fOhm_m2": 0.04172, "perfect_crystal's_ballistic_conductance_per_fOhm_m2": 0.121, "percent_of_channels_reflected": 65.5, "change_in_the_resistance_on_every_other_k_point_percent": 0.2}, "LAK": {"specific_resistance_fOhm_m2": 20.7, "conductance_per_fOhm_m2": 0.03307, "perfect_crystal's_ballistic_conductance_per_fOhm_m2": 0.104, "percent_of_channels_reflected": 68.3, "program's_estimate_of_the_k_sum's_error_in_the_conductance_percent": 1.0}}, "range_across_methods_as_percent_of_their_mean": 27.4, "what_it_adds_to_a_via_of_10_by_10_nm_in_r²SCAN_ohm": 181}, "adhesion": {"W | upper MoSi2": {"work_of_adhesion_J_m2": {"r²SCAN": 4.5, "PBEsol": 4.77, "RPBE": 3.94}, "work_functions_of_the_parted_faces_in_r²SCAN_eV": {"lower half": 4.86, "upper half": 4.13}}}, "other_low_forms": [{"r²SCAN_energy_over_the_given_form_J_m2": 0.036, "r²SCAN_specific_resistance_fOhm_m2": 15.6, "doubts": ["Some of these results are doubtful; see the notes after them."], "notes_on_the_results": {"doubts": ["In r²SCAN: a crystal has few channels. "]}}], "with_copper_for_comparison": {"Cu(111) | 4 atomic planes of W(110) | Cu(111)": {"specific_resistance_fOhm_m2": {"r²SCAN": 2.45, "PBEsol": 2.19, "LAK": 2.83}, "work_of_adhesion_J_m2": {"r²SCAN": 3.83, "PBEsol": 4.04, "RPBE": 3.09}}}, "bonds_and_charges_in_r²SCAN": {"lower MoSi2 | W": {"spacing_of_the_two_first_layers_A": 2.32, "their_ranges_of_heights_A": [0.19, 0.16], "pairs_of_the_two_materials": {"Si-W": {"shortest_A": 2.6, "within_3.07_A": {"per_nm2": 28.2, "mean_A": 2.75}}, "Mo-W": {"shortest_A": 2.73, "within_3.48_A": {"per_nm2": 16.9, "mean_A": 2.94}}}, "atoms_at_the_interface": {"lower MoSi2": {"Si": {"atoms": 8, "mean_bader_charge_e": -0.21}, "Mo": {"atoms": 4, "mean_bader_charge_e": 0.12}}, "W": {"W": {"atoms": 10, "mean_bader_charge_e": 0.09}}}}, "W | upper MoSi2": {"spacing_of_the_two_first_layers_A": 2.32, "their_ranges_of_heights_A": [0.17, 0.19], "pairs_of_the_two_materials": {"W-Si": {"shortest_A": 2.6, "within_3.07_A": {"per_nm2": 28.2, "mean_A": 2.75}}, "W-Mo": {"shortest_A": 2.73, "within_3.48_A": {"per_nm2": 16.9, "mean_A": 2.94}}}, "atoms_at_the_interface": {"W": {"W": {"atoms": 10, "mean_bader_charge_e": 0.09}}, "upper MoSi2": {"Mo": {"atoms": 4, "mean_bader_charge_e": 0.12}, "Si": {"atoms": 8, "mean_bader_charge_e": -0.21}}}}, "the leads' deeper relaxed planes": {"lower MoSi2": {"Si": {"atoms": 16, "mean_bader_charge_e": -0.08}, "Mo": {"atoms": 8, "mean_bader_charge_e": 0.18}}, "upper MoSi2": {"Mo": {"atoms": 8, "mean_bader_charge_e": 0.18}, "Si": {"atoms": 16, "mean_bader_charge_e": -0.08}}}, "net_bader_charge_e_per_nm2": {"lower MoSi2": -1.4, "W": 2.9, "upper MoSi2": -1.4}}, "notes": ["In r²SCAN, PBEsol and LAK: a crystal has few channels. "], "structure": {"about": "The relaxed slab. Its first 24 atoms and its next 24 are perfect crystal, which the lower and the upper lead continue.", "cell_A": [[4.5054, 0.0, 0.0], [-0.0284, 15.7304, 0.0], [0.0, 0.0, 43.0]], "atoms_A": [["Si", 2.249, 9.185, 8.764], ["Si", -0.011, 13.117, 8.764], ["Si", 2.263, 1.319, 8.764], ["Si", 0.003, 5.252, 8.764], ["Si", 4.474, 10.478, 8.764], ["Si", 2.214, 14.411, 8.764], ["Si", 4.488, 2.613, 8.764], ["Si", 2.228, 6.546, 8.764], ["Mo", -0.014, 7.865, 8.764], ["Mo", 2.231, 11.798, 8.764], ["Mo", 0.0, 0.0, 8.764], ["Mo", 2.246, 3.933, 8.764], ["Si", 1.119, 11.151, 6.5], ["Si", 3.365, 15.084, 6.5], ["Si", 1.133, 3.286, 6.5], ["Si", 3.379, 7.218, 6.5], ["Si", 3.344, 12.445, 6.5], ["Si", 1.112, 0.647, 6.5], ["Si", 3.358, 4.579, 6.5], ["Si", 1.098, 8.512, 6.5], ["Mo", 3.361, 9.831, 6.5], ["Mo", 1.102, 13.764, 6.5], ["Mo", 3.376, 1.966, 6.5], ["Mo", 1.116, 5.899, 6.5], ["Mo", 2.247, 2.279, 33.691], ["Mo", -0.012, 6.212, 33.691], ["Mo", 2.233, 10.145, 33.691], ["Mo", -0.027, 14.077, 33.691], ["Si", 2.23, 4.893, 33.691], ["Si", 4.475, 8.825, 33.691], ["Si", 2.216, 12.758, 33.691], ["Si", 4.49, 0.96, 33.691], ["Si", 0.005, 3.599, 33.691], ["Si", 2.251, 7.531, 33.691], ["Si", -0.009, 11.464, 33.691], ["Si", 2.237, 15.397, 33.691], ["Mo", 3.377, 0.313, 35.955], ["Mo", 1.118, 4.246, 35.955], ["Mo", 3.363, 8.178, 35.955], ["Mo", 1.103, 12.111, 35.955], ["Si", 3.36, 2.926, 35.955], ["Si", 1.1, 6.859, 35.955], ["Si", 3.346, 10.792, 35.955], ["Si", 1.086, 14.724, 35.955], ["Si", 1.135, 1.633, 35.955], ["Si", 3.381, 5.565, 35.955], ["Si", 1.121, 9.498, 35.955], ["Si", 3.367, 13.43, 35.955], ["Si", 1.252, 3.257, 15.656], ["Si", 3.429, 7.172, 15.547], ["Si", 0.994, 11.139, 15.657], ["Si", 3.297, 15.098, 15.54], ["Si", 3.484, 4.586, 15.658], ["Si", 1.053, 8.556, 15.551], ["Si", 3.223, 12.471, 15.656], ["Si", 1.175, 0.631, 15.541], ["Mo", 3.457, 1.929, 15.48], ["Mo", 1.202, 5.885, 15.472], ["Mo", 3.277, 9.843, 15.472], ["Mo", 1.016, 13.803, 15.477], ["Si", 0.021, 5.244, 13.305], ["Si", 2.218, 9.185, 13.285], ["Si", 4.455, 13.108, 13.296], ["Si", 2.276, 1.322, 13.283], ["Si", 2.26, 6.544, 13.284], ["Si", 4.456, 10.485, 13.306], ["Si", 2.201, 14.407, 13.282], ["Si", 0.021, 2.621, 13.295], ["Mo", 2.273, 3.929, 13.287], ["Mo", -0.013, 7.864, 13.284], ["Mo", 2.204, 11.8, 13.288], ["Mo", -0.001, 0.001, 13.265], ["Si", 3.378, 7.214, 11.027], ["Si", 1.105, 11.152, 11.037], ["Si", 3.357, 15.08, 11.029], ["Si", 1.143, 3.284, 11.041], ["Si", 1.099, 8.516, 11.027], ["Si", 3.334, 12.446, 11.04], ["Si", 1.12, 0.65, 11.029], ["Si", 3.372, 4.578, 11.037], ["Mo", 1.122, 5.9, 11.017], ["Mo", 3.356, 9.83, 11.017], ["Mo", 1.091, 13.762, 11.01], ["Mo", 3.386, 1.967, 11.01], ["W", 4.407, 3.162, 17.918], ["W", 2.187, 1.57, 17.881], ["W", 4.498, -0.012, 17.794], ["W", 2.28, 14.136, 17.875], ["W", 0.073, 12.545, 17.913], ["W", 2.327, 11.015, 17.924], ["W", 0.031, 9.433, 17.883], ["W", 2.246, 7.851, 17.76], ["W", 4.459, 6.274, 17.876], ["W", 2.158, 4.692, 17.923], ["W", 4.445, 4.715, 20.128], ["W", 2.184, 3.13, 20.125], ["W", 4.447, 1.56, 20.101], ["W", 2.21, 15.713, 20.094], ["W", 0.008, 14.142, 20.104], ["W", 2.289, 12.579, 20.126], ["W", 0.045, 10.994, 20.124], ["W", 2.29, 9.417, 20.099], ["W", 0.002, 7.849, 20.085], ["W", 2.214, 6.284, 20.105], ["W", 4.483, 6.28, 22.368], ["W", 2.194, 4.71, 22.351], ["W", 4.44, 3.134, 22.331], ["W", 2.194, 1.549, 22.331], ["W", 4.474, -0.012, 22.355], ["W", 2.243, 14.145, 22.361], ["W", 0.035, 12.568, 22.35], ["W", 2.298, 10.997, 22.328], ["W", 0.039, 9.413, 22.327], ["W", 2.271, 7.845, 22.351], ["W", 0.024, 7.855, 24.584], ["W", 2.241, 6.271, 24.693], ["W", 4.455, 4.698, 24.563], ["W", 2.162, 3.113, 24.523], ["W", 4.409, 1.584, 24.558], ["W", 2.202, -0.006, 24.585], ["W", -0.02, 14.136, 24.66], ["W", 2.292, 12.56, 24.567], ["W", 0.072, 10.965, 24.524], ["W", 2.325, 9.436, 24.542], ["Mo", 3.272, 8.195, 26.99], ["Mo", 1.028, 12.146, 26.967], ["Mo", 3.465, 0.272, 26.986], ["Mo", 1.193, 4.235, 26.976], ["Si", 3.237, 10.813, 26.8], ["Si", 1.162, 14.712, 26.911], ["Si", 3.473, 2.941, 26.802], ["Si", 1.04, 6.909, 26.904], ["Si", 0.99, 9.494, 26.8], ["Si", 3.314, 13.446, 26.914], ["Si", 1.259, 1.596, 26.807], ["Si", 3.416, 5.525, 26.902], ["Mo", -0.015, 6.211, 29.17], ["Mo", 2.205, 10.149, 29.168], ["Mo", -0.025, 14.074, 29.19], ["Mo", 2.273, 2.278, 29.165], ["Si", 4.457, 8.833, 29.151], ["Si", 2.204, 12.755, 29.171], ["Si", 0.026, 0.968, 29.161], ["Si", 2.256, 4.892, 29.167], ["Si", 2.216, 7.533, 29.172], ["Si", 4.46, 11.456, 29.158], ["Si", 2.25, 15.399, 29.174], ["Si", 0.02, 3.592, 29.148], ["Mo", 1.122, 4.247, 31.437], ["Mo", 3.356, 8.177, 31.438], ["Mo", 1.093, 12.11, 31.445], ["Mo", 3.388, 0.315, 31.444], ["Si", 1.099, 6.863, 31.428], ["Si", 3.336, 10.793, 31.415], ["Si", 1.093, 14.726, 31.427], ["Si", 3.373, 2.925, 31.418], ["Si", 3.379, 5.561, 31.427], ["Si", 1.107, 9.5, 31.418], ["Si", 3.36, 13.427, 31.425], ["Si", 1.144, 1.631, 31.416]]}, "run_times": ["r²SCAN relaxation of a bulk crystal, in our DFT code (3 atoms): 11 s on 16 vCPUs (AMD EPYC).", "r²SCAN relaxation of a bulk crystal, in our DFT code (1 atoms): 5 s on 8 vCPUs (AMD EPYC).", "r²SCAN relaxation of the bulk crystals on their common plane lattice, in our DFT code (3 atoms): 101 s on 16 vCPUs (Intel Xeon).", "search for the stack's forms with the learned potentials PET-MAD-XS and PET-MAD, 2 runs (160 atoms): 446 to 551 s each on 16 vCPUs (AMD EPYC, Intel Xeon).", "r²SCAN relaxation of the stack, in our DFT code, 3 runs (160 atoms): 26 to 73 s each on one H100.", "r²SCAN single point, in our DFT code, 2 runs (160 atoms): 63 to 65 s each on one H100.", "r²SCAN relaxation of one of the parted halves, in our DFT code, 2 runs (60 to 100 atoms): 46 to 201 s each on 16 vCPUs (AMD EPYC, Intel Xeon).", "r²SCAN single point, in our DFT code, 2 runs (60 to 100 atoms): 1,764 to 3,248 s each on 16 vCPUs (Intel Xeon).", "PBEsol relaxation of a bulk crystal, in our DFT code (3 atoms): 13 s on 16 vCPUs (AMD EPYC).", "PBEsol single point, in our DFT code, 2 runs (60 to 100 atoms): 191 to 558 s each on 16 vCPUs (AMD EPYC).", "RPBE relaxation of a bulk crystal, in our DFT code (3 atoms): 14 s on 16 vCPUs (AMD EPYC).", "RPBE single point, in our DFT code, 2 runs (60 to 100 atoms): 400 to 484 s each on 16 vCPUs (AMD EPYC).", "PBEsol single point, in our DFT code (160 atoms): 48 s on one H100.", "RPBE single point, in our DFT code (160 atoms): 35 s on one H100.", "r²SCAN transmission in our DFT code, 3 runs (280 atoms): 118 to 1,275 s each on one H100.", "PBEsol transmission in our DFT code (280 atoms): 99 s on one H100.", "LAK transmission in our DFT code (280 atoms): 173 s on one H100.", "LAK transmission in our DFT code, in which at least one calculation stopped for want of memory (280 atoms): 1,490 s on 32 vCPUs (Intel Xeon).", "LAK transmission in our DFT code (280 atoms): 24,322 s on 32 vCPUs (Intel Xeon)."]}